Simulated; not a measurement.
{"formula": "Ti2NbRh3", "space_group": "P4/mmm", "property": "plasma frequency and Fermi velocity", "method": {"name": "r²SCAN", "program": "The DFT code and BoltzTraP2 26.3.1", "known_error": "In our tests on 28 metals, its plasma frequencies missed the measured ones by 13% in the median and were mostly too high, most of all in the magnets Fe and FeSn, at 1.7 and 2.6 times the measured."}, "notes": ["BoltzTraP2 interpolated the bands from 9801 irreducible k-points. The sums over the Fermi surface are at 300 K, without spin–orbit coupling. The plasma frequency is Drude's, unscreened. All electrons are taken to have one mean free path λ, which isn't calculated. Correlations that make electrons heavier are left out."], "values": {"plasma_frequency_eV": 4.36, "rms_fermi_velocity_1e5_m_per_s": 3.18, "resistivity_times_mean_free_path_1e-16_ohm_m2": 9.66, "lowest_plasma_frequency_eV": 3.24, "highest_plasma_frequency_eV": 4.83, "resistivity_times_mean_free_path_along_best_axis_1e-16_ohm_m2": 8.38, "resistivity_times_mean_free_path_along_worst_axis_1e-16_ohm_m2": 13.9}, "structure": {"cell": {"a": 2.939, "c": 10.438}, "sites": [["Ti", "2g", 0, 0, 0.3387], ["Nb", "1a", 0, 0, 0], ["Rh", "1d", 0.5, 0.5, 0.5], ["Rh", "2h", 0.5, 0.5, 0.1884]], "relaxed_in": "r²SCAN", "starting_structure": "a calculated one from the Alexandria database"}, "ground_state": {"method": "r²SCAN", "program": "dft", "energy_above_hull_meV_per_atom": 32, "magnetic_order": "none"}, "notes_on_the_results": {"notes": ["The plasma frequency is 4.83 eV in the ab plane and 3.24 along c, with a root mean square of 4.36. On their own k-mesh, these sums have 1.08 states per eV and atom at the Fermi level.", "The resistivity times λ is 8.38 × 10⁻¹⁶ Ω m² in the ab plane and 13.9 along c, with a harmonic mean of 9.66."]}, "run_times": {"this_property": ["r²SCAN single point with band energies, 7 runs (6 atoms, 484 k-points): from 12 s (bands at 84 k-points) to 23 s (bands at 320 k-points) on 4 vCPUs (AMD EPYC), summing to 2.0 min.", "r²SCAN single point with band energies, 12 runs (6 atoms, 484 k-points): from 8 s (bands at 1,196 k-points) to 14 s (bands at 1,400 k-points) on 16 vCPUs (AMD EPYC), summing to 2.3 min.", "BoltzTraP2, band interpolation and Boltzmann transport, 4 runs (6 atoms, 9 bands): from 7 s (225 irreducible k-points) to 19 s (1,360 irreducible k-points) on 4 vCPUs (Intel Xeon), summing to 43 s.", "BoltzTraP2, band interpolation and Boltzmann transport, 2 runs (6 atoms, 9 bands): 73 s (3,588 irreducible k-points) and 9.3 min (9,801 irreducible k-points) on 32 vCPUs (Intel Xeon).", "Together these used 6.4 vCPU-hours."]}}